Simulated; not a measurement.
{"formula": "K2AgSb", "space_group": "Cmcm", "property": "lattice thermal conductivity", "of": {"temperature_K": 600}, "method": {"name": "the phonons' Boltzmann equation with three-phonon, four-phonon and isotope scattering, and wave-like tunnelling between branches, on forces from r²SCAN+rVV10", "program": "The DFT code, phono3py 4.13 and FourPhonon 1.3, with our own scripts for the force constants", "known_error": "In our tests near 300 K, some in PBEsol, crystals that were too anharmonic for this method or had imaginary modes came out at 0.3 to 4 times the measured value."}, "notes": ["Wavevectors q are in the reciprocal axes of the conventional cell.", "The values leave out spin–orbit coupling.", "The remaining notes are on the crystal's structure and ground state.", "The gap in r²SCAN+rVV10 is typically 20 to 30% too narrow, by our tests."], "caution": "Some of these results are doubtful; see the notes after them.", "structure": {"cell": {"a": 10.384, "b": 8.283, "c": 6.199}, "sites": [["K", "8g", 0.1719, 0.3526, 0.25], ["Ag", "4a", 0, 0, 0], ["Sb", "4c", 0, 0.7338, 0.25]], "relaxed_in": "r²SCAN+rVV10", "starting_structure": "a measured one from the Crystallography Open Database"}, "values": {"conductivity_W_per_m_K": null}, "ground_state": {"method": "r²SCAN+rVV10", "program": "dft", "energy_above_hull_meV_per_atom": 0, "magnetic_order": "none"}, "notes_on_the_results": {"notes": ["The conductivity isn't settled, since in displacements as large as thermal motion's at 600 K the cubic forces are 36.6% of the harmonic ones, and we trust force constants of the lattice at rest only up to 30%. The fitted force constants give no imaginary phonon.", "Its phonons' widths are on average 11.2% of their frequencies, where we trust this perturbation theory only up to 8%. Without four-phonon scattering, whose calculated rates are unsure once they are so high, the mean width would be 5.5%. The solution itself came to 0.56 W/(m K), as a mean over directions. That and the figures below may be far off, and count as no values. In our tests, crystals that were too anharmonic mostly came out at 0.4 to 0.9 times their measured conductivities, but CuI at 4 times. The force constants were fitted to the forces in 140 randomly displaced supercells, with Born charges found by perturbation theory with r²SCAN.", "By direction, the solution came to 0.51 W/(m K) along a, 0.53 along b and 0.63 along c.", "The heat capacity is 1.24 MJ/(m³ K). In displacements as large as classical thermal motion's, the cubic forces are 37% of the harmonic ones. The strongest bonds set that figure, which says little of a loosely held atom. Over all the modes, most of which carry little heat, the phonons' widths are on average 11.2% of their frequencies, and would be 5.5% without four-phonon scattering. Four-phonon collisions make 22% of the scattering of those that carry the heat.", "Half of the heat is carried by phonons below 27 cm⁻¹, and nine tenths below 94, in a spectrum that reaches 202 and whose widest gap runs from 153 to 167. Half is carried by free paths of over 9.3 nm, in modes that hold 0.96% of the heat capacity. Half is carried by phonons that are faster than 1.7 km/s, and half by those that live longer than 4.8 ps. These medians follow whichever modes still carry the heat, so more scattering can raise them.", "By frequency, in steps of 20 cm⁻¹ from zero, the shares of the heat are 35, 40, 8, 4, 5 and 5%, with 4% above 120. By branch, counted from the lowest at each wavevector, the first 6 carry 27, 31, 23, 1, 0 and 0%, and the other 18 together 17%.", "These are the 8 modes with the largest shares of the heat on this mesh of 1,386 wavevectors, each with its number of equivalent wavevectors, its frequency, speed and lifetime, and their joint share: branch 2 at q = (1/7, 1/9, 1/11), ×8, 16 cm⁻¹, 2.3 km/s, 15 ps, 2.3%; branch 3 at q = (0, 1/9, 0), ×2, 14 cm⁻¹, 3.1 km/s, 25 ps, 2.2%; branch 3 at q = (1/7, 1/9, 1/11), ×8, 24 cm⁻¹, 3.0 km/s, 8.1 ps, 2.1%; branch 2 at q = (1/7, 0, 0), ×2, 7 cm⁻¹, 1.4 km/s, 110 ps, 2.0%; branch 2 at q = (0, 0, 1/11), ×2, 11 cm⁻¹, 2.3 km/s, 35 ps, 1.9%; branch 2 at q = (0, 1/9, 0), ×2, 10 cm⁻¹, 2.2 km/s, 41 ps, 1.9%; branch 3 at q = (1/7, 0, 0), ×2, 15 cm⁻¹, 3.2 km/s, 19 ps, 1.8%; branch 3 at q = (0, 1/9, 1/11), ×4, 23 cm⁻¹, 3.2 km/s, 11 ps, 1.8%. The modes nearest Γ also stand for the longer waves that the mesh misses, so their shares, and those of the lowest frequencies, depend on the mesh. The four-phonon rates are sampled at random, so the lifetime and share of a mode that is scattered mostly that way can be far off.", "It would be 28% higher without four-phonon scattering, the same with one isotope of each element, and the same by relaxation times. Tunnelling between modes gives 22% of it, or 0.12 W/(m K), which is left out of the shares of the heat above. Our own correction for the longest sound waves, which phono3py's mesh samples poorly, gives 9% of the conductivity. In grains of 100 nm, whose walls scatter every phonon, it is 0.48 W/(m K), or 86% as much. That includes 0.12 W/(m K) of tunnelling, which was calculated again with the walls' scattering added to the modes' widths. Of the heat in those grains, tunnelling aside, half is carried below 30 cm⁻¹ and nine tenths below 102, and the lowest three branches carry 78%. With tunnelling, the conductivity within such a grain is 0.44 W/(m K) along a, 0.46 along b and 0.56 along c. Tunnelling isn't calculated again for the mean values without four-phonon scattering and with one isotope of each element, but is held at 0.12 W/(m K).", "By the fitted force constants, the lowest optical mode at Γ is 57 cm⁻¹, moving the atoms mostly along a, with 100% of its kinetic energy on Ag; and the lowest mode of the waves that double the cell, at the zone-boundary point q = (1, 0, 0), is 25 cm⁻¹, moving the atoms mostly along a, with 52% of its kinetic energy on Sb and 48% on K. Under 40 cm⁻¹ the fit can be off by tens of cm⁻¹, and can hide a weak instability. A mode can be low because its atoms are heavy, so these shares needn't show which atom is held most loosely.", "At 600 K its phonons are strongly damped. Heat then also shifts their frequencies, which is left out, and can change the value by a third or more.", "A separate calculation of its harmonic spectrum, by frozen waves, found no imaginary mode at its own wavevectors.", "The remaining notes are on the crystal's structure and ground state.", "The crystal's relaxation began in space group C222_1 with 8 atoms in the primitive cell, and ended within 0.03 Å of the higher symmetry of space group Cmcm."]}, "run_times": {"this_property": ["Drawing of randomly displaced supercells: 1 s on 4 vCPUs (Intel Xeon).", "r²SCAN+rVV10 single point, 122 runs: from 6 s (24 atoms, 12 k-points) to 27 s (40 atoms, 16 k-points) on 16 vCPUs, summing to 29 min.", "r²SCAN+rVV10 single point, 22 runs (24 atoms): from 12 s (2×2×2 k-mesh) to 29 s (9 k-points) on 4 vCPUs, summing to 8.5 min.", "r²SCAN DFPT permittivity and Born charges with their ground state (8 atoms, 72 k-points, 480-point k-mesh for the density and further k-points of its own for the field's response): 76 s on 16 vCPUs (AMD EPYC).", "phono3py and FourPhonon, phonon Boltzmann transport with three-phonon scattering and randomly sampled four-phonon processes, after a fit of force constants to given forces (8 atoms, 1,386 three-phonon q-points): 4.7 min on 16 vCPUs (AMD EPYC).", "Together these used 9.8 vCPU-hours."]}}